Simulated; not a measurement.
{"formula": "NiIrF6", "space_group": "R-3", "property": "refractive index and optical absorption", "method": {"name": "r²SCAN+U by independent particles, moved to HSE06's gap, without excitons, local fields, phonons or spin–orbit coupling", "program": "dft", "known_error": "We have no test on magnets, and in our tests on 54 other crystals with direct gaps over 1.2 eV, it missed the refractive index measured below the gap by 3% on average."}, "notes": ["Spin–orbit coupling, which is left out, may change the gap and this spectrum.", "HSE06 can hold up moments and open a false gap in a compound that is really a metal, as many with one d electron or a mixed valence are.", "The onsets share the error of HSE06's gap. In our tests on 44 magnetic insulators of 3d metals, HSE06 missed the measured gap, mostly an edge of absorption, by 0.7 eV on average, and was usually too wide.", "Coordinates of k are in the reciprocal axes of the conventional cell.", "The remaining notes are on the crystal's structure and ground state.", "r²SCAN+U can choose the wrong magnetic order, or give one to a crystal that really has none."], "caution": "Some of these results are doubtful; see the notes after them.", "values": {"refractive_index_at_long_wavelengths": 1.75, "electronic_permittivity": 3.07, "refractive_index_at_589_nm": 1.93, "refractive_index_at_589_nm_by_polarisation": {"across c": 1.87, "along c": 2.03}, "birefringence_at_long_wavelengths": 0.033, "birefringence_at_589_nm": 0.155, "abbe_number": null, "onset_of_direct_absorption_at_1_per_μm_eV": 2.15, "onset_above_band_gap_eV": 0.03, "onset_of_direct_absorption_at_10_per_μm_eV": 4.0, "direct_absorption_at_589_nm_per_μm": 0, "efficiency_of_an_ideal_solar_cell_0.5_μm_thick_by_direct_absorption_percent": 7.9}, "structure": {"cell": {"a": 4.957, "c": 13.666}, "sites": [["Ni", "3a", 0, 0, 0], ["Ir", "3b", 0, 0, 0.5], ["F", "18f", 0.0082, 0.3559, 0.2499]], "relaxed_in": "r²SCAN+U (U = 2.4 eV on Ni)", "starting_structure": "a calculated one, made by putting other elements into a structure from the Materials Project or the Crystallography Open Database and relaxing it with the learned potential PET-OMat"}, "ground_state": {"method": "r²SCAN+U", "program": "dft", "energy_above_hull_meV_per_atom": 0, "magnetic_order": "ferromagnetic"}, "notes_on_the_results": {"notes": ["Every transition is moved up by 1.57 eV, which makes the least direct gap 2.14 eV, as in HSE06. The band gap in HSE06 is 2.12 eV, and without phonons nothing is absorbed between the two.", "The transition across r²SCAN+U's least direct gap, at the zone-boundary point k = (0.5, 0, 0.5), is forbidden or nearly so: its Kane energy 2|p|²/m is under 0.01 eV. No transition at that point up to 3.0 eV higher has a mean Kane energy of 1 eV.", "The polarisations' onsets lie close together: their spread, from where one reaches 1 per μm to where all do, is 0.01 eV.", "Up to 9 eV, the mean ε₂, smoothed, has 5 peaks, of which the lowest in energy and the most prominent are 0.84 at 2.3 eV, 1.8 at 4.1 eV, 2.6 at 5.7 eV and 2.0 at 7.1 eV.", "The mean index doesn't rise from 656 nm to 486, where it is 1.83 and 1.69, so it has no Abbe number.", "Sunlight (AM1.5G) offers 12.2 mA/cm² above the band gap of 2.12 eV, of which a film 500 nm thick on a mirror, with no reflection at its front, absorbs 4.8. With only the radiative loss of a perfect absorber with that gap, a film's efficiency would be 7.9%. That is as uncertain as the absorption near the edge.", "The shift exceeds the gap that it corrects, so the strength of the absorption near the edge is uncertain. Where that absorption is strong, the index is uncertain too, even at long wavelengths. In a magnet one shift for all transitions is crude, and those within an ion's own shell, which colour many such crystals, are missing. If p, d or f levels of Ir form a band edge, spin–orbit coupling mixes them, which can brighten a weak or forbidden transition, though not one that parity forbids.", "The remaining notes are on the crystal's structure and ground state.", "The crystal has moments on Ir, which has no U, and in our tests on such compounds the gap in r²SCAN+U was typically a third of HSE06's.", "The ground state leaves out spin–orbit coupling, which is strong on Ir, and can change or remove the moments, and with them the order and any gap.", "A further run with spin–orbit coupling ended with markedly other moments than the ground state's, which may or may not be the coupling's doing."]}, "run_times": {"this_property": ["HSE06 single point with band energies (8 atoms, 81 k-points, bands at 5 k-points, spin-polarised): 19 s on 16 vCPUs (AMD EPYC).", "r²SCAN+U single point with independent-particle optics, 2 runs (8 atoms, 8×8×8 k-mesh, spin-polarised): 44 s (1 k-point for the optics, 21 empty bands) and 8.2 min (33 empty bands) on 4 vCPUs (AMD EPYC).", "Together these used 41 vCPU-minutes."]}}